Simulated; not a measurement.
{"material": "amorphous Hf₆₃La₃₇ oxide", "family": "amorphous high-κ oxides", "design": {"base": "Hf", "second": "La", "second_percent": 37, "third": null, "third_percent": 0, "fourth": null, "fourth_percent": 0, "nitrogen": 0}, "nominal_atomic_percent": {"Hf": 22.38, "La": 13.14, "O": 64.48}, "method": "One cell of this glass, which learned potentials quenched from the melt and DFT then relaxed. One cell's values scatter about the glass's. Springs kept the hot anions from pairing. So fast a quench leaves more disorder than a real glass has, and the composition may really crystallise or unmix. VASP then calculated the cells in r²SCAN+rVV10 at one k-point, without spin. A cell counts as relaxed if no force is over 0.15 eV/Å. A learned potential proposes how the ions follow a strain or a field, and directions in which it slides are pinned. That can leave one cell's modulus a fifth too high. The moduli are Voigt's averages, an upper bound. Neighbours are counted within 1.32 times the cation's usual distance to its three nearest anions, and their means are over the cations. The mean bond length averages each kind of bond's median. The formation energy is from the elements' crystals and molecules, whose runs had their own cutoff and k-meshes, with no correction. The electrons' responses are plain r²SCAN's. The spectrum is of independent electrons on a finer mesh, with the empty bands raised by HSE06's shift. Tauc's line is fitted where α is 30,000 to 200,000 per cm, and no gap is given where it ends well below the cells' lowest transitions. The index is at 633 nm, from ε∞ in a finite field, with that spectrum's dispersion.", "check_against_measurements": {"summary": "Against measurements on dense films and bulk glasses of oxides and oxynitrides, this method's mean error, and its root-mean-square error in a change, were: density 1% low and 5% (45 cases); Young's modulus 18% low and 21% (29 cases); index 1% high and 3% (34 cases); dielectric constant κ 3% low and 37% (76 cases); Tauc gap 13% low and 23% (31 cases, and 1 with no value). Over amorphous materials of all sorts, they were 1% high and 2% for 50 bond lengths, and 1% high and 13% for 53 coordination numbers. No formation energy or thermal conductivity was compared.", "properties": {"density": {"bar": "met", "least_change_taken_as_resolved": "12%"}, "Young's modulus": {"bar": "missed, with an error in a change of 21% (23% among films), against a bar of 11% and 64% for predicting no change", "least_change_taken_as_resolved": "26%"}, "refractive index": {"bar": "missed, with an error in a change of 4.1% among films, against a bar of 3.5% and 19% for predicting no change", "least_change_taken_as_resolved": "7%"}, "dielectric constant κ": {"bar": "missed, with an error in a change of 37% (45% among films), against a bar of 15% and 90% for predicting no change", "least_change_taken_as_resolved": "57%"}, "Tauc gap": {"bar": "missed, with an error in a change of 23%, against a bar of 9% and 39% for predicting no change", "least_change_taken_as_resolved": "26%"}, "mean bond length": {"bar": "missed, with an error in a change of 2.7% among films, against a bar of 2% and 22% for predicting no change", "least_change_taken_as_resolved": "4%"}, "mean coordination number": {"bar": "missed, with an error in a change of 13% (15% among films), against a bar of 10% and 69% for predicting no change", "least_change_taken_as_resolved": "17%"}}}, "known_limit": "In the comparison with measurements, five of nine films with much La or Zr had a calculated κ of 1.6 to 1.8 times the measured one, though two of LaLuO₃ had a third too little. So a rise in κ that comes from adding either may not be real.", "atoms_in_the_cell": {"Hf": 23, "La": 14, "O": 67}, "density_g_per_cm3": 8.209, "youngs_modulus_gpa": 109.605, "mean_coordination": 6.595, "mean_bond_length_angstrom": 2.256, "formation_energy_ev_per_atom": -3.765, "bulk_modulus_gpa": 110.196, "shear_modulus_gpa": 41.074, "failures": [], "structure_from_the_learned_potential": {"cubic_cell_side_angstrom": 11.295, "positions_angstrom": {"Hf": [[6.542, 1.347, 7.932], [1.858, 2.139, 3.2], [9.995, 9.635, 10.972], [9.922, 3.217, 3.708], [5.198, 2.302, 0.013], [0.408, 6.442, 2.699], [9.228, 1.239, 0.344], [9.407, 10.127, 7.765], [7.064, 2.364, 2.983], [1.608, 7.914, 0.138], [7.171, 7.895, 8.978], [0.647, 7.795, 5.907], [10.945, 3.815, 0.539], [1.461, 9.871, 8.794], [4.321, 3.944, 3.117], [2.748, 4.511, 0.016], [8.691, 6.963, 1.008], [7.875, 11.253, 5.126], [3.78, 7.117, 4.557], [9.414, 5.58, 6.572], [4.388, 10.203, 10.282], [1.685, 1.067, 0.14], [4.628, 1.128, 4.874]], "La": [[2.774, 9.836, 2.826], [10.283, 9.583, 3.191], [10.72, 6.365, 9.386], [3.203, 6.615, 8.376], [1.422, 4.159, 5.965], [0.748, 0.207, 5.92], [7.504, 7.323, 4.379], [6.676, 10.32, 1.726], [10.238, 2.176, 8.521], [3.049, 1.842, 8.21], [4.692, 9.585, 6.831], [7.649, 4.441, 9.721], [5.665, 4.437, 6.479], [5.12, 6.92, 0.679]], "O": [[4.907, 2.124, 6.853], [10.624, 7.721, 0.127], [8.17, 3.967, 3.164], [9.661, 10.41, 5.689], [6.53, 2.099, 9.909], [9.809, 7.222, 2.774], [8.629, 1.566, 4.232], [3.295, 9.051, 0.45], [1.622, 0.413, 2.028], [9.838, 4.415, 8.227], [2.418, 3.977, 3.781], [2.558, 0.078, 9.898], [8.403, 6.441, 8.245], [3.444, 9.058, 8.86], [9.968, 7.277, 5.521], [3.968, 10.528, 4.708], [5.723, 2.983, 4.43], [0.719, 9.944, 10.808], [5.777, 3.289, 1.673], [7.226, 3.252, 7.706], [0.887, 9.465, 4.573], [8.435, 8.97, 0.868], [10.993, 4.564, 2.583], [4.145, 7.938, 2.823], [3.332, 4.505, 7.298], [6.145, 0.149, 6.14], [1.258, 7.827, 9.413], [4.694, 5.395, 4.478], [0.118, 9.057, 7.348], [5.554, 6.985, 8.273], [0.52, 6.125, 7.117], [1.563, 6.589, 4.329], [7.018, 6.952, 2.161], [3.178, 2.384, 10.756], [6.291, 0.494, 3.604], [0.962, 2.352, 7.363], [10.335, 4.218, 5.405], [2.457, 10.938, 7.302], [5.13, 0.053, 8.738], [3.116, 6.484, 10.709], [0.938, 4.372, 10.258], [0.001, 1.73, 10.78], [8.413, 0.665, 7.344], [2.801, 7.84, 6.256], [0.184, 1.93, 4.27], [5.423, 7.884, 5.346], [1.255, 5.969, 0.976], [9.222, 2.989, 10.6], [9.328, 8.699, 9.266], [11.115, 11.251, 8.277], [7.462, 9.298, 7.518], [10.04, 10.934, 1.307], [7.922, 9.711, 3.761], [10.09, 2.379, 1.783], [1.013, 8.385, 2.089], [3.882, 1.877, 2.954], [1.596, 3.023, 1.269], [4.869, 0.274, 0.469], [7.657, 5.485, 5.706], [3.796, 5.157, 1.66], [9.618, 5.326, 0.146], [7.313, 6.635, 10.75], [2.647, 1.626, 5.18], [5.977, 9.0, 10.537], [7.448, 1.187, 1.269], [9.073, 11.261, 10.034], [4.761, 4.27, 10.581]]}}, "structure_relaxed_by_dft": {"cubic_cell_side_angstrom": 11.294, "positions_angstrom": {"Hf": [[6.54, 1.338, 7.941], [1.853, 2.142, 3.187], [9.998, 9.644, 10.961], [9.908, 3.213, 3.705], [5.184, 2.299, 0.024], [0.412, 6.428, 2.699], [9.223, 1.235, 0.356], [9.418, 10.109, 7.737], [7.054, 2.356, 2.988], [1.612, 7.904, 0.136], [7.178, 7.895, 8.973], [0.647, 7.796, 5.899], [10.934, 3.81, 0.541], [1.466, 9.874, 8.79], [4.322, 3.953, 3.128], [2.745, 4.511, 0.023], [8.696, 6.975, 1.002], [7.87, 11.256, 5.132], [3.786, 7.125, 4.559], [9.436, 5.585, 6.576], [4.384, 10.206, 10.283], [1.674, 1.062, 0.136], [4.619, 1.136, 4.889]], "La": [[2.772, 9.828, 2.81], [10.276, 9.577, 3.186], [10.724, 6.341, 9.394], [3.205, 6.608, 8.373], [1.416, 4.141, 5.944], [0.76, 0.206, 5.918], [7.514, 7.313, 4.372], [6.655, 10.298, 1.736], [10.207, 2.166, 8.52], [3.035, 1.855, 8.207], [4.702, 9.582, 6.831], [7.642, 4.445, 9.734], [5.681, 4.438, 6.484], [5.121, 6.912, 0.658]], "O": [[4.915, 2.128, 6.876], [10.624, 7.728, 0.121], [8.161, 3.968, 3.143], [9.68, 10.424, 5.668], [6.51, 2.101, 9.912], [9.807, 7.213, 2.768], [8.625, 1.575, 4.243], [3.293, 9.047, 0.442], [1.634, 0.412, 2.025], [9.845, 4.409, 8.233], [2.406, 3.99, 3.754], [2.57, 0.078, 9.899], [8.423, 6.443, 8.256], [3.452, 9.058, 8.854], [9.961, 7.299, 5.514], [3.949, 10.538, 4.701], [5.718, 2.981, 4.444], [0.732, 9.949, 10.801], [5.759, 3.275, 1.687], [7.25, 3.238, 7.718], [0.899, 9.452, 4.561], [8.448, 8.99, 0.874], [10.985, 4.558, 2.577], [4.151, 7.934, 2.812], [3.331, 4.516, 7.279], [6.135, 0.159, 6.143], [1.266, 7.832, 9.405], [4.696, 5.402, 4.484], [0.132, 9.069, 7.333], [5.567, 6.957, 8.268], [0.49, 6.124, 7.107], [1.564, 6.577, 4.335], [7.014, 6.972, 2.145], [3.176, 2.386, 10.753], [6.29, 0.494, 3.62], [0.944, 2.347, 7.37], [10.327, 4.22, 5.399], [2.468, 10.948, 7.309], [5.145, 0.042, 8.751], [3.111, 6.482, 10.705], [0.923, 4.389, 10.264], [11.29, 1.727, 10.765], [8.408, 0.644, 7.332], [2.8, 7.84, 6.258], [0.187, 1.946, 4.277], [5.431, 7.897, 5.334], [1.263, 5.96, 0.979], [9.213, 2.991, 10.625], [9.33, 8.704, 9.254], [11.107, 11.24, 8.273], [7.452, 9.292, 7.504], [10.078, 10.937, 1.297], [7.92, 9.702, 3.781], [10.104, 2.365, 1.79], [1.007, 8.367, 2.084], [3.876, 1.88, 2.965], [1.59, 3.014, 1.259], [4.851, 0.264, 0.488], [7.669, 5.494, 5.725], [3.791, 5.148, 1.659], [9.61, 5.331, 0.159], [7.316, 6.643, 10.745], [2.646, 1.667, 5.196], [5.981, 8.994, 10.523], [7.441, 1.176, 1.283], [9.073, 11.274, 10.037], [4.772, 4.283, 10.603]]}}, "run_times": ["melt and quench on the learned potential PET-MAD-S 1.6 (with VASP's single points, to correct its pressure), 4 runs (96 to 104 atoms): 7,041 to 9,877 s each on 4 vCPUs (AMD EPYC).", "r²SCAN+rVV10 relaxation in VASP, 6 runs (96 to 104 atoms): 452 to 1,017 s each on 16 vCPUs (AMD EPYC, Intel Xeon).", "r²SCAN response to a field in VASP, 4 runs (96 to 104 atoms): 1,538 to 3,957 s each on 16 vCPUs (AMD EPYC, Intel Xeon).", "r²SCAN+rVV10 force constants in VASP, 4 runs (96 to 104 atoms): 1,028 to 1,432 s each on 16 vCPUs (AMD EPYC, Intel Xeon).", "r²SCAN+rVV10 elastic constants in VASP, 6 runs (96 to 104 atoms): 1,562 to 4,080 s each on 16 vCPUs (AMD EPYC, Intel Xeon).", "HSE06 levels in VASP, 4 runs (96 to 104 atoms): 361 to 638 s each on 16 vCPUs (AMD EPYC, Intel Xeon).", "r²SCAN optical spectrum in VASP, 4 runs (96 to 104 atoms): 696 to 1,396 s each on 16 vCPUs (AMD EPYC, Intel Xeon).", "melt and quench on the learned potential PET-MAD-S 1.6, 2 runs (96 to 104 atoms): 5,240 to 7,684 s each on 4 vCPUs (AMD EPYC).", "r²SCAN response to a field in VASP (again, by damped steps, as the Born charges had missed their sum rule) (96 atoms): 2,669 s on 16 vCPUs (AMD EPYC)."]}